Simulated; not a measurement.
{"title": "A matched pair for the selective deposition of Si: SiCl₄, with no inhibitor, on bare Si and on dried SiO₂", "precursor": "SiCl₄ [silicon tetrachloride]", "series": ["Selective deposition: each precursor, with no inhibitor, on two surfaces. The first is bare Si(100), with buckled dimers (p(2×2)), and the second is dried amorphous SiO₂, with strained, exposed Si and 1.4 free OH per nm²", "Selective deposition: SiCl₄ [silicon tetrachloride], with no inhibitor, on two surfaces. The first is bare Si(100), with buckled dimers (p(2×2)), and the second is each member in turn"], "method": "Plane-wave PAW DFT, on periodic slabs. Learned potentials quenched any glass and proposed the poses and paths, and r²SCAN+rVV10 refined the lowest, so it gives the structures, bond lengths and charges. The other functionals' energies are single points on those structures, with hybrids only where the slab has a gap. A lower pose or path may exist, and only a few sorts of first reaction were searched.", "known_errors": "Such calculations failed our test of whether they predict a measured selectivity. A kinetic rule, which we fixed beforehand, turned their energies into a call of growth on one surface, on the other, or with no selectivity. It was right for 22 of 50 published cases (44%), where always saying “no selectivity” is right for 25. Of the 25 selective cases it got 6 and had 3 backwards, and it called 9 of the other 25 selective. Where all the functionals agreed it was right for 19 of 38. On 24 further cases it got 11, as does that same guess. This tests the slabs, the energies and that rule together, and says nothing of any one energy's accuracy. The simpler comparisons of rates that are given here weren't tested themselves, and neither they nor the methods' agreement should be read as a forecast of whether or where a film grows. Each surface is one small, ideal patch, which is taken to stay as it is. A rate is that of the most reactive site that was found, however scarce, so a face with few such sites can seem as reactive as one with many. Steps, grain boundaries, dirt, later reactions, the precursor's decomposition in the gas and the growth of nuclei are left out, so a ratio of first steps' rates isn't a film's selectivity. This method's transition states missed our check against measurements: r²SCAN+rVV10 put 18 of 19, mostly of small molecules on silicon and metals, lower against the gas than experiments do, and was off by 0.38 eV on average (76% of their mean size, or 3.7 decades in a rate at 250 °C), and rev-vdW-DF2 by 0.30 eV (59%). A second check judged r²SCAN+rVV10's mean errors by pass marks that we fixed beforehand. Its measurements are mostly of small molecules, and its desorptions mostly of weakly bound ones, near 200 K. The 55 free-energy barriers to desorption from metals were 22% off, mostly too high, which passes, but is no better than guessing one value for all (rev-vdW-DF2 was 30% off, mostly too low, and misses). Without Au and Ag r²SCAN+rVV10's error is 32%, which would miss. The 31 on bare oxides and graphite were 18% off, which passes (rev-vdW-DF2 was 29% off, and misses). The 20 prefactors of desorption were 1.5 decades off, mostly too high, which only just passes, but is no better than guessing one value for all. The 16 free-energy barriers to a first reaction on metals were 26% off, mostly too low, which misses (rev-vdW-DF2 was 26% off, mostly too low, and misses). The 14 free-energy barriers to a layer's decomposition on metals were 51% off, mostly too high, which misses, and is no better than guessing one value for all (rev-vdW-DF2 was 50% off, and misses). The worst was four times too high, in a perfect layer that left its fragments no free site, and 3 more layers gave no value. The 10 chances that a precursor reacts at a collision were 4.2 decades off, too high in 8, which misses, and is no better than guessing one value for all (rev-vdW-DF2 was 4.0 decades off, too high in 8, and misses). About half of those references are our estimates from the dose that saturates a face, whereas the calculation is for its best site. The 12 chances that H₂ or CH₄ reacts at a collision with a metal were 1.6 decades off, too high in 12, which passes (rev-vdW-DF2 was 1.0 decades off, too high in 10, and passes). The 43 full layers' densities were 27% off, which misses. On metals the outcome was right for 42 of 43 molecules that react on heating, and 18 of 27 that leave whole, which misses. Another 5 of its slowest cases hadn't ended. No rate was checked for a precursor of Mo, Ru or Hf, on a native oxide, or for any precursor on a layer. The dried SiO₂ slab isn't in its lowest form. The values here count from the slab as it was prepared, unless they say otherwise. ", "definitions": "Energies are electronic ones, in eV, with no zero-point term. A binding energy, a top and a reaction energy count from the surface and the molecule apart, and are negative where they lie lower. A reaction's top is its highest saddle, or what stands in for one, and its products may lie higher still. Its barrier is that top above the whole molecule's bound state, as it's given. No barrier was searched between that state and the gas or a path's start, so the desorption barrier is taken as the binding's size. A reaction's values are those of the site where its path was followed, and its product may lie lower at another. A table of the fastest reaction's rates takes each method's own fastest at each temperature. A star marks what is bound to the surface, and ·H a molecule or ligand that has taken up a hydrogen.", "rates": {"about": "Rates are by transition-state theory, from each named method's energies on r²SCAN+rVV10's structures, with a value for each temperature. The spread is the range of the methods' logarithms. rev-vdW-DF2 and optB88-vdW are close kin, so their agreement shows little. Gases are ideal, with their translation, rigid rotation, symmetry number and spin. Calculated vibrations are r²SCAN+rVV10's harmonic ones, of the whole molecule and of the surface's light atoms that it engages. A small imaginary one counts as real, and any under 50 cm⁻¹ is raised to that. Estimated vibrations come from a rule of ours, which turns a gas's rigid motions into soft vibrations and is fitted to calculated ones, so their prefactors are only typical ones. On 919 calculated states, most of them outside that fit, it misses the free energy's thermal part by 12% on average (about 13-fold in a rate at 280 °C), and by far more with bulky ligands, so it's shifted to match a like calculated state where there is one. Every site is taken to cover 0.2 nm², to match the calculated one, to ignore its neighbours and to trap each molecule that strikes it while it's empty. Desorption follows from that by detailed balance. “At once” marks a constant over kT/h, about 10¹³ s⁻¹, where this theory fails and no spread is given. A reaction's rate is how fast an unreacted site is converted for good, if that were its only reaction. A product can fall back until its by-product leaves, or until a further step uses it up, which is assumed to take a second. Only the time that a site spends unreacted is counted, so a rate can exceed that step's. The rate includes the wait for a molecule, so it can't exceed the collisions, and methods that all reach that limit may still differ on the barrier. Tunnelling, other conformers and a weakly bound molecule's free gliding are left out, so the spread isn't the whole error. These are single steps on an ideal face, and not rates of growth.", "celsius": [400, 500, 600], "pressures_Pa": {"precursor": 10}}, "surfaces": {"bare Si": {"is": "bare Si(100), with buckled dimers (p(2×2))", "note": "The p(2×2) buckling stands in for the real face's closely related c(4×2).", "slab's_band_edges_from_the_vacuum_eV": {"r²SCAN+rVV10": {"highest_filled": -5.35, "lowest_empty": -4.9}, "HSE06-D3(BJ)": {"highest_filled": -5.51, "lowest_empty": -4.7}}}, "dried SiO₂": {"is": "dried amorphous SiO₂, with strained, exposed Si and 1.4 free OH per nm²", "note": "This is one patch of 1.5 nm² of one glass, whose sites differ from each other and from other patches'. It has strained small rings, and hollows about 5 Å deep. Its two silanols are a vicinal pair, with no hydrogen bond. One top Si is strongly flattened, and may be unusually reactive.", "slab's_band_edges_from_the_vacuum_eV": {"r²SCAN+rVV10": {"highest_filled": -8.0, "lowest_empty": -2.2}, "HSE06-D3(BJ)": {"highest_filled": -8.93, "lowest_empty": -2.02}}}}, "precursor_on_the_clean_surfaces": {"bare Si": {"cell": "1.18 nm², 72 atoms before the gas, 2×2 k-points and 510 eV", "doubts": ["Scissions were searched for within a row of dimers. One across the trough between two rows is given only if a pose fell that way, and its top might be lower, as one molecule's was by 0.25 eV."], "whole_molecule": {"held_by": "no bond or hydrogen bond, going by distances", "shortest_distances_Å": {"its Cl to the face's Si": 3.26}, "binding_energy_eV": {"r²SCAN+rVV10": -0.42, "rev-vdW-DF2": -0.43, "optB88-vdW": -0.55, "HSE06-D3(BJ)": -0.63, "spread": "0.21 eV (50%)"}, "vibrations": "calculated", "desorption": {"log10_rate_constant_per_second": {"r²SCAN+rVV10": ["at once", "at once", "at once"], "rev-vdW-DF2": ["at once", "at once", "at once"], "optB88-vdW": [12.3, 12.7, 13.0], "HSE06-D3(BJ)": [11.7, 12.2, 12.5]}}}, "fastest_reaction_by_r²SCAN+rVV10_at_500_C": {"equation": "SiCl₄ → SiCl₃* + Cl* (one of its paths)", "doubts": ["Some of these results are doubtful; see the notes after them."], "sort": "scission of its Si–Cl bond", "lengths_at_its_top_Å": {"Si–Cl, parting": 2.06, "Si–Si, forming": 2.9, "Cl–Si, forming": 3.98}, "barrier_eV": {"r²SCAN+rVV10": 0.35, "rev-vdW-DF2": 0.3, "optB88-vdW": 0.31, "HSE06-D3(BJ)": 0.34, "spread": "0.05 eV (14%)"}, "top_eV": {"r²SCAN+rVV10": -0.07, "rev-vdW-DF2": -0.13, "optB88-vdW": -0.23, "HSE06-D3(BJ)": -0.28, "spread": "0.21 eV"}, "vibrations": "calculated", "log10_prefactor_per_second_at_500_C": 12.2, "notes_on_the_results": {"doubts": ["Another proposed path, which might be lower, came to nothing in DFT."]}}, "other_reactions": [{"equation": "SiCl₄ → SiCl₃* + Cl* (one of its paths)", "notes_on_the_results": {"doubts": ["No path was found."]}}]}, "dried SiO₂": {"cell": "1.45 nm², 95 atoms before the gas, 1×1 k-points and 540 eV", "whole_molecule": {"held_by": "1 hydrogen bond between its Cl and the face's H", "shortest_distances_Å": {"its Cl to the face's H": 2.41}, "bader_charge_of_the_bound_molecule_e": 0.03, "binding_energy_eV": {"r²SCAN+rVV10": -0.56, "rev-vdW-DF2": -0.48, "optB88-vdW": -0.73, "HSE06-D3(BJ)": -0.71, "ωB97M-V": -0.62, "spread": "0.25 eV (45%)"}, "vibrations": "calculated", "desorption": {"log10_prefactor_per_second_at_500_C": 15.5, "log10_rate_constant_per_second": {"r²SCAN+rVV10": [12.5, 12.9, 13.2], "rev-vdW-DF2": [13.1, "at once", "at once"], "optB88-vdW": [11.2, 11.8, 12.2], "HSE06-D3(BJ)": [11.4, 11.9, 12.3], "ωB97M-V": [12.1, 12.5, 12.8], "spread": [1.9, null, null]}}}, "fastest_reaction_by_r²SCAN+rVV10_at_500_C": {"equation": "SiCl₄ → SiCl₃* + Cl*", "sort": "a reaction in which the face's Si–O bond parts", "lengths_at_its_top_Å": {"Si–O, parting": 1.92, "Cl–Si, forming": 2.42, "Si–O, forming": 2.16}, "bader_charge_of_the_gas's_atoms_at_its_end_e": 0.06, "barrier_eV": {"r²SCAN+rVV10": 1.0, "rev-vdW-DF2": 0.98, "optB88-vdW": 1.09, "HSE06-D3(BJ)": 1.03, "ωB97M-V": 1.0, "spread": "0.11 eV (11%)"}, "top_eV": {"r²SCAN+rVV10": 0.43, "rev-vdW-DF2": 0.5, "optB88-vdW": 0.35, "HSE06-D3(BJ)": 0.32, "ωB97M-V": 0.38, "spread": "0.18 eV (42%)"}, "vibrations": "calculated and estimated", "log10_prefactor_per_second_at_500_C": 11.8}, "other_reactions": [{"equation": "SiCl₄ → SiCl₃* + Cl*, opening one of the face's Si–O bonds", "r²SCAN+rVV10": {"top_eV": 0.09}, "notes_on_the_results": {"doubts": ["At 500 °C its product mostly falls back."]}}]}}, "comparison": {"about": "These are calculated steps on ideal slabs, and no forecast of whether or where a film grows, even where the methods agree. A rule that we built on such steps called 22 of 50 published cases of selective deposition rightly (44%), where always saying “no selectivity” gets 25. What follows comes from the same states as the rates above. The precursor's uptake is how often an empty site gains it for at least a second. Where the bound molecule stays that long, every collision is assumed to count, less any that a calculated saddle before that state turns back. Otherwise it's the collisions times the chance of its likeliest reaction that leaves its central atom there. It has a range where a product can fall back or carry that atom off, or where the whole molecule, if it ignored its neighbours, would fill most sites but leaves within a second, as the further step that uses that state up takes a second or no time. Where r²SCAN+rVV10 has a by-product leave within that second, its calculated exit is the further step, and gives no range.", "log10_of_the_precursor's_uptake_on_bare Si_over_that_on_dried SiO₂": {"r²SCAN+rVV10": ["1.9 to 3.3", "1.7 to 4.0", "1.6 to 3.6"], "rev-vdW-DF2": ["2.8 to 5.0", "2.4 to 4.6", "1.1 to 4.3"], "optB88-vdW": ["2.7 to 4.3", "2.4 to 4.5", "1.5 to 3.3"], "HSE06-D3(BJ)": ["3.0 to 4.4", "2.7 to 4.6", "2.4 to 4.1"], "spread": [1.7, 1.0, 1.3]}, "at_500_C": "By r²SCAN+rVV10, on bare Si the precursor is taken up by reacting (SiCl₄ → SiCl₃* + Cl* (one of its paths)), at about 10^1 s⁻¹. On bare Si that reaction may have an easier way than the one that is given, so the rate may be too low. On bare Si a reaction whose path wasn't found could be faster. On dried SiO₂ the precursor is taken up by reacting (SiCl₄ → SiCl₃* + Cl*), at about 10^-3 s⁻¹, or at about 10^-1 s⁻¹ if the product of another path (SiCl₄ → SiCl₃* + Cl*, opening one of the face's Si–O bonds), which can fall back, is used up at once. Its calculated uptake is at least tenfold faster on bare Si by all 4 methods."}, "run_times": {"about": "Measured hours of all the calculations that this pair draws on, most of which other records share. A card is a GPU.", "programs": ["dft", "dft", "PET-MAD-S 1.6.0", "simple-dftd3 1.7"], "r²SCAN+rVV10": {"core_hours": 138.18}, "rev-vdW-DF2": {"core_hours": 8.09}, "optB88-vdW": {"core_hours": 6.19}, "HSE06-D3(BJ)": {"core_hours": 17.31}, "ωB97M-V": {"core_hours": 19.81}, "searches, and other runs": {"core_hours": 52.61, "card_hours": 0.08}}}